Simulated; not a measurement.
{"formula": "Na3Cr2USe6", "space_group": "C2/m", "property": "plasma frequency and Fermi velocity", "method": {"name": "r²SCAN", "program": "The DFT code and BoltzTraP2 26.3.1", "known_error": "In our tests on 28 metals, its plasma frequencies missed the measured ones by 13% in the median and were mostly too high, most of all in the magnets Fe and FeSn, at 1.7 and 2.6 times the measured."}, "notes": ["BoltzTraP2 interpolated the bands from 597 irreducible k-points. The sums over the Fermi surface are at 300 K, without spin–orbit coupling. The plasma frequency is Drude's, unscreened. All electrons are taken to have one mean free path λ, which isn't calculated. Correlations that make electrons heavier are left out.", "In reality an actinide's 5f bands are much changed by spin–orbit coupling and by correlation, which are left out, so these figures are only a rough guide wherever those bands reach the Fermi level.", "These are the figures of the magnetic order that is given, and can change much with that order.", "The remaining notes are on the crystal's structure and ground state.", "A partly filled 5f shell has several states in r²SCAN, and a calculation can end in one that is up to 0.1 eV per atom above the lowest, with another gap and another ranking of the magnetic orders.", "The ground state's moments on uranium are the spins alone, without the orbital moments that spin–orbit coupling brings. The real moments on uranium, and their order, may be quite different, or they may vanish.", "r²SCAN puts the filled 5f levels of uranium too high and the empty ones too low, which can close a gap, and then makes its magnetic order unreliable.", "r²SCAN can give a metal moments that are too large, or that the real one lacks, and can choose the wrong order.", "r²SCAN puts the magnetic metals Cr, Fe and Co too low in energy beside many of their compounds, so this crystal's energy above the hull may be too high."], "caution": "Some of these results are doubtful; see the notes after them.", "structure": {"cell": {"a": 6.749, "b": 11.69, "c": 7.293, "beta": 108.13}, "sites": [["Na", "2a", 0, 0, 0], ["Na", "4g", 0, 0.3391, 0], ["Cr", "4h", 0, 0.1673, 0.5], ["U", "2d", 0, 0.5, 0.5], ["Se", "4i", 0.2132, 0, 0.7162], ["Se", "8j", 0.2522, 0.3204, 0.7162]], "relaxed_in": "r²SCAN", "starting_structure": "a calculated one from the Alexandria database"}, "values": {"plasma_frequency_eV": 0.41, "rms_fermi_velocity_1e5_m_per_s": 1.42, "resistivity_times_mean_free_path_1e-16_ohm_m2": 447, "lowest_plasma_frequency_eV": 0.33, "highest_plasma_frequency_eV": 0.45, "resistivity_times_mean_free_path_along_best_axis_1e-16_ohm_m2": 407, "resistivity_times_mean_free_path_along_worst_axis_1e-16_ohm_m2": 553, "spin_polarisation_of_current_percent": 100}, "ground_state": {"method": "r²SCAN", "program": "dft", "energy_above_hull_meV_per_atom": 17, "magnetic_order": "ferromagnetic", "kind_of_order_is_decided_in_this_method": false}, "notes_on_the_results": {"notes": ["The plasma frequency is 0.45 eV along b, 0.43 at 7° from the normal to the bc plane and 0.33 at 7° from c, with a root mean square of 0.41.", "The resistivity times λ is 407 × 10⁻¹⁶ Ω m² at 7° from the normal to the bc plane, 408 along b and 553 at 7° from c, with a harmonic mean of 447.", "The mean plasma frequency is 0.41 eV for the majority spin and 0.00 eV for the minority spin, which add in squares. In these sums the two spins have 0.07 and 0.00 states per eV and atom. With one relaxation time, the current's spin polarisation is 100%, in favour of the majority spin.", "In this method it has few carriers, whose number rests on a slight overlap of the bands, so these figures are only rough.", "The remaining notes are on the crystal's structure and ground state.", "The magnetic order is undecided, since the lowest states are too close to rank with confidence.", "The ground state's bands, in r²SCAN, touch or overlap only slightly, and that functional can close a real gap.", "Spin–orbit coupling takes the ground state's density of states at the Fermi level from 0.09 to 0.12 per eV per atom."]}, "run_times": {"this_property": ["r²SCAN single point with band energies, 5 runs (12 atoms, 480 k-points, spin-polarised): from 92 s (bands at 222 k-points) to 3.1 min (bands at 320 k-points) on 16 vCPUs (Intel Xeon), summing to 11 min.", "BoltzTraP2, band interpolation and Boltzmann transport, 3 runs (12 atoms, 6 bands): from 4 s (88 irreducible k-points) to 5 s (597 irreducible k-points) on 4 vCPUs (AMD EPYC), summing to 13 s.", "Together these used 3.0 vCPU-hours."]}}